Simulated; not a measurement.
{"formula": "Sr2ScTaO6", "space_group": "P2_1/c", "property": "point defect", "of": {"defect": "Mg on Sc's site"}, "method": {"name": "HSE06 supercell at one k-point, with the atoms held where r²SCAN left them after a search in PBEsol, and corrected for its size", "program": "VASP 6.6.1, with our DFT code for the band gap and the permittivities, and pydefect 0.10.1 for the correction", "known_error": "Only two deep acceptors' levels were checked, which were 0.06 and 0.13 eV deeper than measured; it binds localised holes less deeply than our study in r²SCAN, by up to 2 eV in the widest gaps."}, "notes": ["Charges from +3 to −1 were calculated, in a supercell of 80 atoms whose images lie 11.4 Å apart. There, at one mean-value k-point, away from Γ, VASP relaxed 15 defect structures with PBEsol, and then, with r²SCAN, the best at each charge that the defect held. A relaxation stops, often at its first step in the second functional, once it is predicted to gain under 4 meV more in the first or 8 meV in the second, and that gain is counted. One that runs out of steps may have up to 50 meV left. The size correction (after Kumagai and Oba) uses a static permittivity of 30 to 36 by axis.", "This Mg has no valence electron left to give once the defect's charge is −1, so at +1 the further holes are on the host's atoms. Only the nearest neighbours are listed, so longer bonds may be left out.", "In such a compound of Ta, HSE06's gap may be too wide as well as too narrow, and the levels' depths err with it.", "The remaining notes are on the crystal's structure and ground state.", "In a wide-gap oxide of Ti, V, Nb, Ta, Mo or W, the gap in r²SCAN is typically 0 to 15% below the measured edge of absorption, by our tests."], "caution": "Some of these results are doubtful; see the notes after them.", "structure": {"cell": {"a": 5.703, "b": 5.704, "c": 9.862, "beta": 125.28}, "sites": [["Sr", "4e", 0.2539, 0.0201, 0.7499], ["Sc", "2a", 0, 0, 0], ["Ta", "2d", 0.5, 0, 0.5], ["O", "4e", 0.197, 0.0098, 0.2569], ["O", "4e", 0.2619, 0.7173, 0.0309], ["O", "4e", 0.3153, 0.2299, 0.0316]], "relaxed_in": "r²SCAN", "starting_structure": "a calculated one from the Materials Project"}, "values": {"host_band_gap_eV": 5.09, "stable_charges": null, "transition_levels": [{"charges": "+1/-1", "above_valence_band_eV": null, "below_conduction_band_eV": null}]}, "ground_state": {"method": "r²SCAN", "program": "our DFT code", "energy_above_hull_meV_per_atom": 0, "magnetic_order": "none"}, "notes_on_the_results": {"notes": ["VASP then ran HSE06 on three of the defect's structures and on the perfect cell, with the atoms held. Those are the states that were stable in r²SCAN or might become so, and the hybrid hasn't tested any other charge. The valence-band top is the perfect cell's highest level, moved by r²SCAN's step from its k-point to the true top, and the gap of 5.1 eV is HSE06's by our DFT code. These values leave out spin–orbit coupling, which narrows the ground state's gap by 0.06 eV.", "As the Fermi level rises through the gap, the defect's charge seems to go from +1 to −1. (+1/−1) isn't settled: at a charge of 0, the study in r²SCAN, with self-interaction taken out, traps its hole, and the hybrid binds it less than that study does, and by under 0.6 eV if at all, on a structure from that study. Whatever that state's energy, the charges +1 and −1 cross 0.72 eV above the valence-band top and 4.37 eV below the conduction-band bottom, so the acceptor level is at least that deep. The charge of +1 may not be stable at all, since the state at a charge of 0 may lie lower.", "Counting from the valence-band top, the study from r²SCAN's energies, in the same gap, has (+1/0) unsettled at 0.40 eV; (0/−1) at 0.84 eV. That study's energy at a charge of 0 isn't plain r²SCAN's, whose self-interaction tends to spread a carrier. The trapped hole's energy is taken from its orbital, as calculated in the same structure without that carrier.", "At a charge of −1, it has 6 O at 2.10 Å, where Sc had 6 O at 2.10 Å. At a charge of +1, it has 6 O at 1.96 to 2.14 Å, where Sc had 6 O at 2.10 Å, and one O atom has moved 1.1 Å off its site, and two O have formed a bond of 1.54 Å.", "At a charge of +1, HSE06 leaves a force of 1.1 eV/Å, net of any in the perfect cell, on an atom, so that state might gain up to some tenths of an eV by relaxing. With self-interaction taken out, the study in r²SCAN traps a hole 0.84 eV from the valence-band top, at a charge of 0. Methods can differ by half an eV or more on such a carrier, even on one structure.", "These further numbers aren't settled. A state at a charge of 0 isn't counted, since a carrier is bound less than in r²SCAN with its self-interaction taken out. If it is counted, then by HSE06's own states, at +1, 0 and −1, the metastable (0/−1) lies 0.49 eV above the valence-band top."]}, "run_times": {"this_property": ["Our DFT code, r²SCAN single point (20 atoms, 36 k-points): 6 s on 4 vCPUs (Intel Xeon 6975P-C).", "Our DFT code, HSE06 single point with band energies (20 atoms, 24 k-points, bands at 3 k-points): 56 s on 16 vCPUs (AMD EPYC).", "Our DFT code, r²SCAN single point with band energies (20 atoms, 80 k-points, bands at 4 k-points): 27 s on 4 vCPUs (Intel Xeon).", "Our DFT code, r²SCAN DFPT Γ-point phonons, permittivity and Born charges with their ground state (20 atoms, 36 k-points, further k-points of its own for the field's response): 39 s on 16 vCPUs (AMD EPYC).", "pydefect, finite-size charge corrections, 24 runs: 2 to 3 s each on 4 vCPUs (Intel Xeon), summing to 51 s.", "Its runs, timed or not, include those on the perfect crystal, and the semilocal search for the defect's structures."]}}